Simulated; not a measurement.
{"film": "amorphous In–Ga oxide (In:Ga = 1:1)", "defect": "an oxygen vacancy", "method": "Plane-wave PAW DFT in VASP 6.6.1, with the potentials In_d, Ga_d_GW, Zn, O and H, at 450 eV, in a periodic amorphous cell of about 72 metal atoms, made self-consistent at the one k-point (¼, ¼, ¼). Each run begins with a rough one in PBEsol, which in a charged cell gives a BRMIX warning, as it starts from neutral atoms. Every run is a single point at a structure that r²SCAN relaxed in our DFT code, in a cell that a learned potential had quenched. A defect's structure is a minimum from a search about one site. It needn't be the lowest there, nor its charge the stable one. The cell has one defect for about 100 O, and a uniform background cancels any charge. Its O are matched to the perfect film's by the least movement, which also names any vacant site, and a distance from the defect is from the nearest of that site and its H. r²SCAN and LAK are meta-GGAs, and HSE06 is a screened hybrid. A quadrupole coupling, as NMR sees it, is C_Q = eQV_zz/h, where V_zz is the largest principal value in size of the electric field gradient at the nucleus, with the atoms at rest and no spin. η is that tensor's asymmetry, from 0 to 1, and near 1 the sign of C_Q means little. Q is 2.85783 for ²H, −25.58 for ¹⁷O, 772 for ¹¹⁵In, 107 for ⁷¹Ga and 122 for ⁶⁷Zn, in mb (Pyykkö, Mol. Phys. 116, 1328, 2018), the last good to 8%. The cores are frozen, so their polarisation is left out. The atoms described are any H, any hydroxyl's O, the nearest metal to any H on metal and, where electrons are trapped, the nearby metal or pair of metals whose spheres gain most s electrons in r²SCAN. Beside an H, those must also match the metals that hold the electrons in our DFT code. If that leaves no O or no metal, the most changed one is added, which is that within 4 Å whose 1s level the defect moves most, up or down. In, Ga and Zn count as bonded to O within 2.65, 2.35 and 2.5 Å, and to H within 2.45, 2.2 and 2.25, and H to O within 1.3.", "film's_making": "The film is modelled by 8 cubic, periodic and stoichiometric cells of 180 atoms, with no surface and no hydrogen of their own. A learned potential cooled each from a melt, at 10 K/ps from 1,900 to 700 K, at no pressure. r²SCAN relaxed the cells to zero pressure, though a cube keeps a shear stress of about 1 GPa, and aged them: it put a vacancy (neutral, and +2) or a proton at each O, or a hydride beside each metal atom, relaxed, undid that and relaxed again, and kept any form that was over 0.04 eV lower with no O–O or metal–metal bond. A wider search can still find lower ones. A sputtered or ALD film isn't made so, and its structure may differ.", "known_errors": "Against PySCF's r²SCAN with all electrons in 11 small molecules, the gradients at In, Ga and Zn were on average 10 to 12% too small with the usual potentials, and 2 to 4% with semicore ones, which free the next s and p shells. With either they were about 4% too small at O, and 3% too large at H. In four cells of amorphous InGaZnO₄, semicore potentials raised In's by 10%, Ga's by 9% and Zn's by 4%. No value here is corrected for that. In five defects' cells with the usual potentials, a cutoff of 600 eV or four k-points moved an element's in r²SCAN by under 1% on average. No larger cell was tried, and no second code has repeated a film.", "lab_check": "Against seven measured couplings of Zn, Ga and O in crystalline oxides and hydroxides, r²SCAN's median miss was 20%, which misses our bar of 15%, LAK's 20% and HSE06's 18%. r²SCAN's were 20 to 26% too small at three Ga, 43% at the one Zn, and up to 17% too large at three O. With semicore potentials, which we tried afterwards, its median miss was 18%. We found none at In or H, or in a film.", "series": "Quadrupole couplings: oxygen vacancies in amorphous In–Ga oxide (In:Ga = 1:1)", "cell": {"name": "cell 3, site 149", "atoms_with_no_defect": "In36 Ga36 O108", "side_Å": 13.2, "film's_density_g/cm³": 6.02}, "charge": "+2", "metals_about_the_vacant_site_in_the_perfect_film": "InGa3", "atoms_within_4_Å_of_the_defect_or_described_below,_by_their_numbers_in_this_cell,_xyz_in_Å": "the vacant site: 0.00 0.00 0.00; O 157: -0.30 1.44 0.70; In 19: 0.31 1.45 -1.40; Ga 53: -0.24 -2.01 -1.12; O 143: -0.04 -0.59 -2.25; Ga 68: 1.26 -1.17 1.78; O 82: 1.04 -2.31 0.20; Ga 48: -2.07 1.46 0.30; O 107: -1.86 1.31 -1.51; O 113: -0.45 -1.72 2.17; Ga 69: 1.16 2.14 1.57; O 121: 1.28 0.59 2.62; O 120: -1.85 -2.40 -0.35; O 103: 1.97 2.33 -0.16; O 160: 2.94 -0.57 0.82; O 106: -2.92 0.04 1.07; In 31: -1.88 -0.46 2.94; In 29: -1.92 0.29 -3.31; O 122: 1.72 1.89 -2.88; In 0: -1.16 -3.59 1.24", "about_this_form": ["A wider search in r²SCAN has since found a lower form at this site and charge."], "nuclei": [{"nucleus": "¹⁷O of atom 157", "is": "the most changed O within 4 Å", "neighbours_(and_how_many_O_each_metal_has)": "Ga at 1.81 Å (4 O), Ga at 1.83 Å (4 O), In at 2.19 Å (6 O)", "from_the_defect_Å": 1.63, "in_the_perfect_film": "Ga at 1.83 Å (4 O), Ga at 1.83 Å (4 O), In at 2.27 Å (6 O)", "moved_from_there_Å": 1.23, "in_the_perfect_film_in_r²SCAN": {"C_Q_MHz": 5.44, "η": 0.73}, "C_Q_MHz": {"r²SCAN": 4.3, "LAK": 4.06, "HSE06": 4.47}, "η": {"r²SCAN": 0.76, "LAK": 0.73, "HSE06": 0.78}}, {"nucleus": "⁷¹Ga of atom 68", "is": "the most changed metal within 4 Å", "neighbours": "O at 1.84, 1.95, 1.97, 1.98 and 2.02 Å; nearest metal Ga at 2.82 Å", "from_the_defect_Å": 2.48, "in_the_perfect_film": "O at 1.86, 1.89, 1.90, 1.94 and 2.05 Å; nearest metal Ga at 3.00 Å", "moved_from_there_Å": 0.6, "in_the_perfect_film_in_r²SCAN": {"C_Q_MHz": -18.2, "η": 0.67}, "C_Q_MHz": {"r²SCAN": 25.4, "LAK": 25.5, "HSE06": 26.2}, "η": {"r²SCAN": 0.68, "LAK": 0.68, "HSE06": 0.69}}], "other_atoms_within_4_Å": {"columns": "the atom (and its neighbours), its distance from the defect in Å, C_Q in MHz in the perfect film in r²SCAN, the same here in r²SCAN, LAK and HSE06, and η here in r²SCAN", "rows": ["In 19 (6 O) 2.04 -272 -212 -209 -224 0.82", "Ga 53 (4 O, was 5 O) 2.32 -18.6 -11.4 -11.4 -12.1 0.60", "O 143 (In3Ga) 2.33 -2.12 2.90 2.70 3.03 0.68", "O 82 (InGa2, was In2Ga2) 2.54 -2.29 -3.83 -3.63 -3.98 0.75", "Ga 48 (4 O) 2.55 23.8 -7.9 -7.9 -8.2 0.99", "O 107 (In2Ga) 2.73 4.66 4.55 -4.15 4.80 0.97", "O 113 (In2Ga) 2.81 5.63 6.04 5.65 6.28 0.11", "Ga 69 (4 O) 2.89 -18.2 32.9 32.9 34.0 0.78", "O 121 (InGa2) 2.98 5.07 5.42 5.05 5.67 0.31", "O 120 (In2Ga) 3.05 6.12 6.10 5.70 6.34 0.42", "O 103 (In3Ga) 3.06 2.57 2.83 2.79 2.85 0.69", "O 160 (In2Ga2, was InGa2) 3.11 2.97 -1.29 -1.24 -1.33 0.45", "O 106 (In2Ga, was In3Ga) 3.11 -2.43 4.46 4.13 4.68 0.49", "In 31 (5 O) 3.52 -311 -262 -259 -277 0.03", "In 29 (5 O) 3.84 206 264 261 279 0.83", "O 122 (InGa2) 3.85 3.92 4.28 4.00 4.47 0.65", "In 0 (5 O, was 6 O) 3.97 191 252 248 263 0.83"]}, "run_times": ["r²SCAN ground state, with core levels and field gradients, in VASP, 2 runs (179 to 180 atoms): 501 to 829 s each on 16 vCPUs (AMD EPYC, Intel Xeon).", "LAK ground state, with core levels and field gradients, in VASP (179 atoms): 1,301 s on 16 vCPUs (AMD EPYC).", "HSE06 ground state, with core levels and field gradients, in VASP (179 atoms): 3,681 s on 16 vCPUs (AMD EPYC)."]}